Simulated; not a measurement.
{"formula": "MnAsS4", "space_group": "C2/m", "property": "relaxed structure and formation energy", "method": {"name": "r²SCAN+rVV10", "program": "dft", "known_error": "On layered crystals in our tests, it missed measured formation enthalpies by 0.08 eV per atom and volumes by 1.9% on average. Its competing phases and elements may have used any of our builds. Put on one zero, their energies agreed within 0.13 meV per atom in nine of ten, but about one magnetic run in fifty ended in another state."}, "notes": ["A learned potential took the relaxation's first steps, and DFT finished it. No distortion of lower symmetry was looked for, except any that an order of spins or orbitals brings, so the crystal may be unstable against one.", "The hull is built from a list of measured and predicted phases of these elements, in the same method. Most of those were relaxed by a learned potential and then loosely by DFT, which in a few left the potential's cell as it was.", "In our tests the cohesive energies of 22 transition metals missed by 0.4 eV per atom on average, and a compound carries its elements' errors in proportion.", "The states at the Fermi level are averaged over about 0.1 eV.", "A label such as S1 counts that element's sites, in the structure's order.", "Our list of phases has no other structure of this formula, so none was compared.", "Without a U, r²SCAN+rVV10 can turn an insulating sulfide or selenide with moments into a metal, as r²SCAN did GaV₄S₈ in our tests, though most such metals had no gap in HSE06 either.", "r²SCAN+rVV10 can give a metal moments that are too large, or that the real one lacks, and can choose the wrong order."], "caution": "Some of these results are doubtful; see the notes after them.", "values": {"formation_energy_eV_per_atom": -0.42, "energy_above_hull_meV_per_atom": 52, "cohesive_energy_eV_per_atom": 3.56, "band_gap_eV": 0.0, "states_at_fermi_level_per_eV_per_atom": 0.15, "unenhanced_sommerfeld_coefficient_mJ_per_K2_per_mol_of_atoms": 0.35, "density_g_per_cm3": 3.71, "volume_Å3_per_atom": 19.24, "magnetic_order": "ferromagnetic", "kind_of_order_is_decided_in_this_method": false, "net_moment_μB_per_formula_unit": 2.25, "dimensions_of_bonding": 2, "is_polar": false, "nearest_neighbours_Å": {"Mn–S": 2.31, "As–S": 2.41}, "neighbours": {"Mn": "6 S (2 at 2.31 and 4 at 2.34 Å) [MnS₆ octahedron]", "As": "6 S (2 at 2.41 and 4 at 2.44 Å) [AsS₆ octahedron, angles 86 to 94°]", "S1": "1 Mn at 2.31 Å and 2 As at 2.44 Å", "S2": "2 Mn at 2.34 Å and 1 As at 2.41 Å"}, "shortest_distances_of_other_pairs_Å": {"Mn–Mn": 3.39}, "lowest_mixture_of_other_formulas": [{"formula": "MnS2", "space_group": "P-3m1", "share_of_atoms": 0.5, "formation_energy_eV_per_atom": -0.8, "structure_is_by_analogy": true}, {"formula": "As2S3", "space_group": "P2_1/c", "share_of_atoms": 0.417, "formation_energy_eV_per_atom": -0.172, "structure_is_from": "the Materials Project"}, {"formula": "S", "share_of_atoms": 0.083}], "energy_above_that_mixture_meV_per_atom": 52}, "structure": {"cell": {"a": 11.625, "b": 3.39, "c": 5.941, "beta": 99.62}, "sites": [["Mn", "2a", 0, 0, 0], ["As", "2d", 0, 0.5, 0.5], ["S", "4i", 0.1188, 0, 0.3536], ["S", "4i", 0.386, 0, 0.1213]], "relaxed_in": "r²SCAN+rVV10", "before_relaxation": {"source": "a calculated one from the Alexandria database", "space_group": "C2/m", "cell": {"a": 13.134, "b": 3.41, "c": 5.976, "beta": 98.59}, "sites": [["Mn", "2a", 0, 0, 0], ["As", "2d", 0, 0.5, 0.5], ["S", "4i", 0.1044, 0, 0.3468], ["S", "4i", 0.4003, 0, 0.1258]]}}, "notes_on_the_results": {"notes": ["Through its 6 S, Mn shares edges with 2 Mn and 4 As. Through its 6 S, As shares edges with 4 Mn and 2 As.", "The strongest bonds, judged by their lengths, form layers, and the shortest contact between those is S–S at 3.60 Å.", "The formation energy is relative to antiferromagnetic δ-Mn (lower in r²SCAN+rVV10 than its usual form), grey As and orthorhombic S₈.", "The magnetic order is undecided, since the lowest states are too close to rank with confidence.", "Its electrons could fill whole bands, but these overlap the next by at least 0.96 eV."]}, "run_times": {"relaxation_and_ground_state": ["The learned potential PET-OMat, first guess at the structure, which DFT may not use (6 atoms): 11 s on 4 vCPUs (AMD EPYC).", "r²SCAN+rVV10 single point, 6 runs (6 atoms): from 9 s (270 k-points, light settings) to 18 s (240 k-points, spin-polarised, light settings) on 4 vCPUs (AMD EPYC), summing to 84 s.", "r²SCAN+rVV10 single point, 18 runs (spin-polarised, light settings): from 6 s (6 atoms, 288 k-points) to 26 s (24 atoms, 72 k-points) on 16 vCPUs, summing to 3.1 min.", "r²SCAN+rVV10 relaxation, 4 runs (spin-polarised): from 16 s (6 atoms, 384 k-points, 6 steps) to 27 s (12 atoms, 384 k-points, 4 steps) on 16 vCPUs (AMD EPYC), summing to 89 s.", "r²SCAN+rVV10 single point with band energies (6 atoms, 768 k-points, bands at 516 k-points, spin-polarised): 25 s on 16 vCPUs (AMD EPYC).", "Together these used 86 vCPU-minutes."]}}